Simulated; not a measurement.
{"formula": "AgPdSbSe3", "space_group": "P2_12_12_1", "property": "refractive index and optical absorption", "method": {"name": "r²SCAN+rVV10 by independent particles, moved to HSE06's gap, without excitons, local fields, phonons or spin–orbit coupling", "program": "dft", "known_error": "In our tests on 54 crystals with direct gaps over 1.2 eV, it missed the refractive index measured below the gap by 3% on average, while Abbe numbers were about a quarter too high, and absorption near the edge was often only half the measured."}, "notes": ["If p, d or f levels of Sb form a band edge, spin–orbit coupling mixes them, which can brighten a weak or forbidden transition, though not one that parity forbids, and can shrink the spread between polarisations.", "The onsets share the error of HSE06's gap. In our tests on nine compounds of Pd, Pt or Ir without moments, none an oxide, fluoride or chloride, HSE06 missed the measured gap by 0.3 eV on average, either way.", "Coordinates of k are in the reciprocal axes of the conventional cell.", "The remaining notes are on the crystal's structure and ground state.", "r²SCAN+rVV10 puts Cu's and Ag's filled d levels too high, so such a compound's gap is typically 0.6 to 1.1 eV too narrow, and can close."], "caution": "The crystal's structure or ground state is in some doubt; see the notes after the results.", "structure": {"cell": {"a": 4.88, "b": 8.28, "c": 14.028}, "sites": [["Ag", "4a", 0.0488, 0.1841, 0.4493], ["Pd", "4a", 0.0247, 0.5944, 0.7402], ["Sb", "4a", 0.0597, 0.1801, 0.1324], ["Se", "4a", 0.1987, 0.1015, 0.9197], ["Se", "4a", 0.2422, 0.3336, 0.7076], ["Se", "4a", 0.3023, 0.444, 0.4012]], "relaxed_in": "r²SCAN+rVV10", "starting_structure": "a calculated one from the Open Quantum Materials Database"}, "values": {"refractive_index_at_long_wavelengths": 3.99, "electronic_permittivity": 15.9, "refractive_index_at_589_nm": 4.41, "refractive_index_at_589_nm_by_polarisation": {"along a": 3.82, "along b": 3.99, "along c": 5.27}, "birefringence_at_long_wavelengths": 0.545, "birefringence_at_589_nm": 1.441, "abbe_number": null, "onset_of_direct_absorption_at_1_per_μm_eV": 1.22, "onset_above_band_gap_eV": 0.18, "onset_of_direct_absorption_at_10_per_μm_eV": 1.44, "direct_absorption_at_589_nm_per_μm": 37, "efficiency_of_an_ideal_solar_cell_0.5_μm_thick_by_direct_absorption_percent": 27.7}, "ground_state": {"method": "r²SCAN+rVV10", "program": "dft", "energy_above_hull_meV_per_atom": 22, "magnetic_order": "none"}, "notes_on_the_results": {"notes": ["Every transition is moved up by 0.43 eV, which makes the least direct gap 1.08 eV, as in HSE06. The band gap in HSE06 is 1.03 eV, and without phonons nothing is absorbed between the two.", "The transition across r²SCAN+rVV10's least direct gap, at a point near k = (0.36, 0, 0), is weak: its Kane energy 2|p|²/m is 0.21 eV, as a mean over polarisations (0.64 along a, 0.00 along b and 0.00 along c). The first transition at that point whose mean Kane energy is 1 eV or more lies 0.94 eV higher.", "Some polarisation reaches 1 per μm at 1.10 eV, and at 1.23 eV all of them do, a spread of 0.13 eV. By axis, it is first reached at 1.10 eV along a, 1.23 eV along b and 1.21 eV along c. In between, the strongest absorption falls back to 1.2 per μm, at 1.22 eV.", "Up to 8 eV, the mean ε₂, smoothed by 0.1 eV, has peaks of 18 at 1.8 eV and 19 at 2.5 eV.", "Light of 589 nm lies above the direct gap, so the index there is the real part of a complex one, which we haven't tested and which can change fast with the wavelength. The mean index doesn't rise from 656 nm to 486, where it is 4.08 and 3.90, so it has no Abbe number.", "Sunlight (AM1.5G) offers 46.5 mA/cm² above the band gap of 1.03 eV, of which a film 500 nm thick on a mirror, with no reflection at its front, absorbs 40.8. With only the radiative loss of a perfect absorber with that gap, a film's efficiency would be 27.7%.", "The remaining notes are on the crystal's structure and ground state.", "The crystal's relaxation moved far from the starting structure."]}, "run_times": {"this_property": ["HSE06 single point with band energies (24 atoms, 30 k-points, bands at 13 k-points): 99 s on 32 vCPUs (AMD EPYC).", "HSE06 single point (24 atoms, 30 k-points): 48 s on 32 vCPUs (AMD EPYC).", "r²SCAN+rVV10 single point with independent-particle optics (24 atoms, 60 k-points, 30-point k-mesh for the optics, 325 bands, k·p interpolation between the k-points): 72 s on 16 vCPUs (AMD EPYC).", "r²SCAN+rVV10 single point with independent-particle optics (24 atoms, 60 k-points, 1 k-point for the optics, 55 empty bands): 75 s on 16 vCPUs (AMD EPYC).", "Together these used 2.0 vCPU-hours."]}}